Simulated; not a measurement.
{"title": "GeH₂* → Ge* + H₂(g), bridging the two atoms of one dimer (Ge and Ge) on otherwise H-covered Si(001)-2×1, with its top layer of Ge", "sort": "elimination from an adsorbed fragment", "process": "epitaxy on Si from the vapour, or its doping, pretreatment or contamination", "equation": "GeH₂* → Ge* + H₂(g)", "surface": "H-covered Si(001)-2×1, with its top layer of Ge: rows of dimers, eight to a cell. Each dangling bond bears H, except at the reacting site. The site is the two atoms of one dimer (Ge and Ge), which the group bridges. In the equation, * marks a group on the surface.", "series": [{"series": "elimination from an adsorbed fragment, as the reaction changes (crystal: Si; face: (001)-2×1; cover of the other sites: H; top layers: with its top layer of Ge; bridging the two atoms of one dimer (Ge and Ge))", "what_changes": "the reaction", "here": "GeH₂* → Ge* + H₂(g)"}, {"series": "elimination from an adsorbed fragment, as the top layers change (reaction: GeH₂* → Ge* + H₂(g); crystal: Si; face: (001)-2×1; cover of the other sites: H; site: the two atoms of one dimer, bridged)", "what_changes": "the top layers", "here": "with its top layer of Ge, bridging the two atoms of one dimer (Ge and Ge)"}, {"series": "elimination from an adsorbed fragment, as the cover of the other sites changes (reaction: GeH₂* → Ge* + H₂(g); crystal: Si; face: (001)-2×1; top layers: with its top layer of Ge; bridging the two atoms of one dimer (Ge and Ge))", "what_changes": "the cover of the other sites", "here": "H"}, {"series": "elimination from an adsorbed fragment, as the site changes (reaction: GeH₂* → Ge* + H₂(g); crystal: Si; face: (001)-2×1; cover of the other sites: H; top layers: with its top layer of Ge)", "what_changes": "the site", "here": "bridging the two atoms of one dimer (Ge and Ge)"}], "method": {"slab": "The slab has 7 atomic layers, and was built at the bulk's r²SCAN+rVV10 lattice constants. Its lowest two layers are held, as is the underside's ending of H. The top's reconstruction and cover were chosen, and weren't tested against others. For this record DFT relaxed all but the 64 held atoms of the slab's 161 (Ge₁₇Si₉₆H₄₈), in a periodic cell of 15.37 by 15.37 Å at 90° (2.36 nm²) that is 25 Å high.", "dft": "Plane-wave PAW DFT in our DFT code, with a cutoff of 510 eV (around which the plane waves fade out), the single k-point (0.25, 0.25), Gaussian smearing of 0.02 eV and a dipole correction. Each gas is one molecule in a box, at the same cutoff. Structures were converged on r²SCAN+rVV10's own forces, to 0.03 eV/Å unless a doubt says otherwise, by our optimiser, in which a learned potential only chooses the next point. Each energy is then a single point with a search for lower electronic states, magnetic ones included. The values in HSE06-D3(BJ), rev-vdW-DF2 and RPBE are such single points on r²SCAN+rVV10's structures, and not those methods' own minima or saddles. RPBE has no dispersion term, so can put a state that dispersion binds, as it does a large adsorbed molecule, far too high.", "search": "Paths were searched with the potential PET-MAD (PET-MAD-S 1.6, learned from r²SCAN without spin), with D3(BJ) added. From 2 choices of reacting atoms it relaxed 308 poses with the bonds half made, tried to climb from 26 of them to saddles, and drove the bonds from 30 other starts, and found 43 paths, repeats included. 3 of the lowest paths were then tried in DFT. A path, or another reaction altogether, may exist.", "zero_point_terms": "They are harmonic, from the vibrations of 5 atoms at and around the reacting bonds, with all the others held. Each is for r²SCAN+rVV10's own states, and needn't suit a method whose value is between others.", "warnings": "The optimiser's points go through the program's interface for dynamics, which can warn of a trajectory's energy whenever the search jumps to an unrelated structure. A real change of electronic state at a given structure shows against its single point, and is then listed as a doubt."}, "known_errors": ["This sort of step hasn't been checked against measurements. Where 17 of our saddles' energies from the gas were set against experiments, mostly for small molecules on silicon and metals, r²SCAN+rVV10 was off by 0.38 eV on average (70% of their mean size), and too low in 16. On the same structures the error was 0.30 eV (55%) in rev-vdW-DF2, 0.28 eV (51%) in RPBE.", "In 94 random steps of this kind, a second search with two to four times the tries found a path more than 0.1 eV lower, or one with no barrier, in 6, where barriers averaged 1.0 eV. Six slower ones hadn't ended, and neither search can find a mechanism that wasn't among its routes.", "On our structures, mostly of non-metals, VASP's single points repeated 133 of r²SCAN+rVV10's barriers to 0.008 eV on average (1% of their mean size), and 159 reaction energies to 0.012 eV (1%). A finer k-mesh moved such values by under 0.01 eV on average (under 1%), and by 0.17 eV at most.", "Energies are electronic ones, extrapolated to no smearing, with no zero-point, thermal or entropy terms and no spin–orbit coupling. They hold for this slab and coverage, and the slab's size wasn't varied for this case."], "reacting_bonds": {"where_the_product's_search_began": "the group's H leaves with one of its own H atoms", "bonds_to_form": ["H160–H161"], "bonds_to_break": ["Ge159–H160", "Ge159–H161"]}, "outcome": "No path for this step was found, so the barrier is unknown. One search ended thus: “It reacted in another way first.” The product is the lowest that a separate search with the potential found, relaxed by DFT.", "values": [{"quantity": "barrier", "definition": "No path was found.", "eV": null}, {"quantity": "reaction energy", "definition": "The energy of the products apart less that of the surface before the step. It's negative where the step releases energy.", "eV": {"r²SCAN+rVV10": 0.77, "HSE06-D3(BJ)": 0.75, "rev-vdW-DF2": 0.38, "RPBE": 0.33}, "agreement": "The slab's 3 methods with dispersion agree on the sign, and span 0.39 eV, or 51% of r²SCAN+rVV10's value. RPBE, without dispersion, has the same sign as r²SCAN+rVV10.", "zero_point_term_to_add_eV": {"r²SCAN+rVV10": -0.13}}], "states": {"about": "All of these are r²SCAN+rVV10's, unless a key names another method. An atom's number is its place in the cell, and a bonded neighbour is any atom within about 1.3 times the sum of the covalent radii, which at a saddle can be a mere contact. Energies count from the surface before the step, with any arriving gas far away. Stiff vibrations are the harmonic ones above 1300 cm⁻¹, of the atoms around the reacting bonds alone. Bader's charges are left out where their basins were doubtful, and on a slab with covalent bonds between like atoms, where their signs can mislead. Löwdin's are on another scale, and are too positive by the electrons that their orbitals miss, as their mean shows. A slab's gap and edges are those of the whole thin slab at its k-points, surface states and underside included, so they aren't the material's own. Those points omit Γ, so they can overstate even the slab's gap, and serve only to compare states. Where a molecule has no bound empty level, its LUMO is a state of its box. The dipole is the whole cell's, and is positive where its positive end is on top.", "in_order": [{"state": "the surface before the step", "is": "a minimum", "energy_eV": 0.0, "lengths_Å": {"H160–H161": 2.54, "Ge159–H160": 1.53, "Ge159–H161": 1.52}, "stiff_vibrations_per_cm": [2096, 2132], "bonded_neighbours_Å": {"Ge159": "H161 1.52, H160 1.53, Ge11 2.41, Ge12 2.41", "H160": "Ge159 1.53", "H161": "Ge159 1.52"}, "loewdin_charges_e": {"Ge159": 0.26, "H160": -0.01, "H161": -0.01, "mean of all atoms": 0.04}, "gap_eV": {"r²SCAN+rVV10": 1.77, "HSE06-D3(BJ)": 2.15}, "band_edges_from_the_vacuum_eV": {"r²SCAN+rVV10": {"highest_filled": -4.97, "lowest_empty": -3.2}, "HSE06-D3(BJ)": {"highest_filled": -5.12, "lowest_empty": -2.97}}, "dipole_e_Å": 0.36}, {"state": "the surface after the step", "is": "a minimum", "bonded_neighbours_Å": {"Ge159": "Ge12 2.40, Ge11 2.40"}, "loewdin_charges_e": {"Ge159": 0.14, "mean of all atoms": 0.04}, "gap_eV": {"r²SCAN+rVV10": 1.2, "HSE06-D3(BJ)": 1.55}, "band_edges_from_the_vacuum_eV": {"r²SCAN+rVV10": {"highest_filled": -4.96, "lowest_empty": -3.77}, "HSE06-D3(BJ)": {"highest_filled": -5.09, "lowest_empty": -3.53}}, "dipole_e_Å": 0.27}, {"state": "the leaving gas", "is": "a molecule of H₂", "lengths_Å": {"H160–H161": 0.74}, "stiff_vibrations_per_cm": [4434], "bonded_neighbours_Å": {"H160": "H161 0.74", "H161": "H160 0.74"}, "loewdin_charges_e": {"H160": 0.04, "H161": 0.04, "mean of all atoms": 0.04}, "homo_lumo_gap_eV": {"r²SCAN+rVV10": 10.91, "HSE06-D3(BJ)": 11.49}}]}, "structures": {"about": "Positions in Å of the reacting groups and the atoms that hold them, with the vacuum along +z. The slab is periodic in its plane, so two bonded atoms may be printed a cell apart. The minima and saddles are r²SCAN+rVV10's.", "the surface before the step": "Ge11 8.29 7.69 14.98; Ge12 10.93 7.69 14.98; Ge159 9.61 7.69 16.99; H160 9.61 8.96 17.83; H161 9.61 6.41 17.82", "the surface after the step": "Ge11 8.18 7.66 15.12; Ge12 11.04 7.66 15.12; Ge159 9.61 8.71 16.74"}, "run_times": ["relaxations with the learned potential PET-MAD and D3(BJ) (161 atoms): 60 s on 8 vCPUs (AMD EPYC).", "search for the step's paths with the learned potential PET-MAD and D3(BJ), 2 runs (161 atoms): 2,115 to 3,936 s each on 16 vCPUs (AMD EPYC, Intel Xeon).", "r²SCAN+rVV10 relaxation in our DFT code, with the learned potential PET-MAD choosing the steps, 2 runs (159 to 161 atoms): 148 to 173 s each on 16 vCPUs (AMD EPYC, Intel Xeon).", "r²SCAN+rVV10 single point in our DFT code, with a search for lower electronic states, 3 runs (159 to 161 atoms): 154 to 936 s each on 16 vCPUs (AMD EPYC, Intel Xeon).", "r²SCAN+rVV10 search for saddles and their ends in our DFT code, with the learned potential PET-MAD choosing the steps, 2 runs (161 atoms): 2,141 to 2,375 s each on 16 vCPUs (AMD EPYC).", "search for the lowest product with the learned potential PET-MAD and D3(BJ) (161 atoms): 130 s on 16 vCPUs (AMD EPYC).", "r²SCAN+rVV10 relaxation of a molecule in our DFT code, with the learned potential PET-MAD choosing the steps (2 atoms): 19 s on 8 vCPUs (AMD EPYC).", "r²SCAN+rVV10 single point of a molecule in our DFT code, with a search for lower electronic states (2 atoms): 25 s on 8 vCPUs (AMD EPYC).", "rev-vdW-DF2 single point of a molecule in our DFT code, with a search for lower electronic states (2 atoms): 19 s on 8 vCPUs (AMD EPYC).", "RPBE single point of a molecule in our DFT code, with a search for lower electronic states (2 atoms): 8 s on 8 vCPUs (AMD EPYC).", "HSE06-D3(BJ) single point of a molecule in our DFT code, with a search for lower electronic states (2 atoms): 17 s on 8 vCPUs (AMD EPYC).", "rev-vdW-DF2 single point in our DFT code, with a search for lower electronic states, 2 runs (159 to 161 atoms): 121 to 130 s each on 16 vCPUs (AMD EPYC).", "RPBE single point in our DFT code, with a search for lower electronic states, 2 runs (159 to 161 atoms): 97 to 102 s each on 16 vCPUs (AMD EPYC).", "HSE06-D3(BJ) single point in our DFT code, with a search for lower electronic states, 2 runs (159 to 161 atoms): 28 to 38 s each on one H200.", "r²SCAN+rVV10 force constants by finite differences in our DFT code, 2 runs (159 to 161 atoms): 353 to 685 s each on 16 vCPUs (AMD EPYC, Intel Xeon).", "r²SCAN+rVV10 force constants by finite differences in our DFT code (2 atoms): 34 s on 8 vCPUs (AMD EPYC)."]}